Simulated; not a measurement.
{"material": "HfNi3", "space_group": "P6_3/mmc (194)", "method": "Plane-wave PAW DFT in our DFT code, on a perfect, fully ordered crystal, which may really be disordered, or stable only at another pressure or temperature. The main method, r²SCAN, relaxed it at 0 K within its space group, and searched its primitive cell for a lower electronic or magnetic state. Its Fermi surface is in r²SCAN, PBEsol, LAK (the meta-GGA of Lebeda, Aschebrock and Kümmel), HSE06 and r²SCAN with spin–orbit coupling, all from that structure and any moments, with no further search. Spin–orbit coupling is left out unless it's named. The interpolated bands were cut into sheets at a row of energies, for a thermal mean at 295 K, and Chambers's formula was summed over the electrons' semiclassical orbits on them, without magnetic breakdown. Except in any section on phonons, the scattering isn't calculated. Every state is assumed to have either the same mean free path λ or the same relaxation time, whose size then cancels from the weak-field Hall coefficient.", "definitions": "The Hall tensor R is that of E = (R B) × J, and is negative for electrons. Its mean is a third of its trace. The Hall density is 1/|eR|, from that mean, and counts the carriers only for a single round pocket. ρλ is the resistivity times an equal path, and its mean is that of the mean conductivity. The Hall mobility is the size of the mean R over the mean resistivity, so in an anisotropic metal it mixes directions. It's left out where the anisotropy is extreme, or puts it above the mobility for every choice of axes. The ballistic conductance is per area of the named plane. x lies along a, y in the plane of a and b, and z at right angles to both.", "tests": "Our tests, as shares of a Hall tensor's largest component (or of 0.5e-10 m³/C, if that is more), for assumed scattering: in the main method, finer meshes and sheets moved about 4,000 metals' tensors at 0 K by a median 0.3%, about one in 100 by over 10%, and the worst by 56%. Our own sum over the triangles stands in for the orbits where the usual sheets failed, where ρλ differs over tenfold between directions, or where the tensors at 0 and 295 K lie very far apart. In PBEsol, VASP with BoltzTraP2 repeated 131 cells of up to 8 atoms within a median 2.5% for equal paths and 5% for equal times, though a tenth were over about 20% off, and the worst 73%. The finer settings moved the mean transverse magnetoresistance at 100 T nm by a median 0.3% of itself and up to 20%, where it's over 0.001%. HSE06's k-mesh is twice as coarse as the others', and neither it nor the phonons' meshes were tested.", "lab_check": "Our Hall coefficients missed their lab check, which was fixed beforehand for equal paths. In 15 nonmagnetic compounds at room temperature, two of them silicides and none an aluminide, the main method's differed from the measured ones by a median 59%, with one sign wrong, and 5 of 14 elements' signs were wrong too. For equal times the compounds' differed by 57%, with no sign wrong. With the phonons' own scattering they differed by 39%, with no sign wrong, in the 14 that gave a value. Most of the measurements are of films or were read off figures, and three doubtful ones were left out. Other studies of three of our worst misses, which we looked for only afterwards, differ from those used by up to tenfold and lie nearer to ours, so these figures may overstate our errors up to twofold.", "series": ["The Hf–Ni system: Hall coefficients", "Crystals in P6_3/mmc with 6 Ni and 2 X in the primitive cell: Hall coefficients"], "doubts": ["Some of these results are doubtful; see the notes after them."], "with_the_phonons'_scattering": {"method": "The linearised Boltzmann equation was solved at 295 K, at each functional's own 0 K lattice and without spin–orbit coupling, with harmonic phonons and their couplings from density-functional perturbation theory. It leaves out thermal expansion, anharmonicity, defects and all other scattering. The mean free path is ρλ over the resistivity, averaged over three axes.", "by_method": {"r²SCAN": {"Hall_coefficient_1e-10_m3_C": {"field along a": 29.4, "field along c": 68.8, "mean": 42.5}, "resistivity_uohm_cm": {"along a": 20.9, "along c": 13.3, "mean": 17.5}, "mean_free_path_nm": 22.2, "Hall_mobility_cm2_V_s": 240.0, "cell_lengths_A": [5.232, 5.232, 4.245]}}, "the_resistivity's_lab_check": "This method missed its lab check. At room temperature the main method differed from the measured phonon-limited resistivities of 10 compounds by a factor of 1.6 on average (7 too low). Studies of one compound can differ by 70%. It differed from 16 less certain values, most of which include defects' resistance, by a factor of 1.9 on average (15 too low)."}, "Hall_coefficient_at_295_K_for_assumed_scattering_1e-10_m3_C": {"r²SCAN": {"equal_mean_free_paths": {"field along a": -6.52, "field along c": 11.7, "mean": -0.45}, "equal_relaxation_times": {"field along a": 24.3, "field along c": 50.5, "mean": 33.0}}, "PBEsol": {"equal_mean_free_paths": {"field along a": -4.6, "field along c": 11.1, "mean": 0.631}, "equal_relaxation_times": {"field along a": 22.1, "field along c": 45.0, "mean": 29.7}}, "LAK": {"equal_mean_free_paths": {"field along a": -10.0, "field along c": 12.8, "mean": -2.4}, "equal_relaxation_times": {"field along a": 29.9, "field along c": 62.7, "mean": 40.8}}, "HSE06": {"equal_mean_free_paths": {"field along a": -5.6, "field along c": 9.62, "mean": -0.527}, "equal_relaxation_times": {"field along a": 18.1, "field along c": 39.4, "mean": 25.2}}, "r²SCAN with spin–orbit coupling": {"equal_mean_free_paths": {"field along a": -6.72, "field along c": 10.1, "mean": -1.09}, "equal_relaxation_times": {"field along a": 20.0, "field along c": 55.6, "mean": 31.9}}}, "its_mean_for_equal_paths": {"sign": "The methods disagree on its sign.", "range_across_methods_1e-10_m3_C": 3.03, "as_percent_of_their_mean_size": 300.0, "equal_times_give_the_opposite_sign_in": ["r²SCAN", "LAK", "HSE06", "r²SCAN with spin–orbit coupling"]}, "by_band_in_r²SCAN_for_equal_paths": {"about": "The bands near the Fermi level, upwards in energy, but for those with next to no part. Two that a screw axis sticks together on a face of the zone count as one.", "bands": [{"percent_of_the_conductivity": 44.2, "part_of_the_mean_Hall_coefficient_1e-10_m3_C": 13.4}, {"percent_of_the_conductivity": 55.8, "part_of_the_mean_Hall_coefficient_1e-10_m3_C": -13.8}]}, "magnetoresistance": {"about": "The rise of the resistivity in a field, in % and to no finer than 0.001, for equal paths. It depends only on the field times the path. A mean is over fields and currents along x, y and z. These values have no lab check.", "transverse_mean": {"r²SCAN": {"100 T nm": 1.4, "1000 T nm": 54.0}, "PBEsol": {"100 T nm": 1.4, "1000 T nm": 52.0}, "LAK": {"100 T nm": 1.4, "1000 T nm": 57.0}, "HSE06": {"100 T nm": 1.3, "1000 T nm": 49.0}, "r²SCAN with spin–orbit coupling": {"100 T nm": 1.6, "1000 T nm": 59.0}}, "longitudinal_mean": {"r²SCAN": {"100 T nm": 0.38, "1000 T nm": 8.4}, "PBEsol": {"100 T nm": 0.41, "1000 T nm": 8.9}, "LAK": {"100 T nm": 0.35, "1000 T nm": 7.9}, "HSE06": {"100 T nm": 0.34, "1000 T nm": 7.8}, "r²SCAN with spin–orbit coupling": {"100 T nm": 0.33, "1000 T nm": 6.5}}, "in_r²SCAN_at_100_T_nm": {"field along x": {"current along x": 0.49, "current along y": 1.6, "current along z": 2.1}, "field along y": {"current along x": 1.6, "current along y": 0.51, "current along z": 2.1}, "field along z": {"current along x": 0.54, "current along y": 0.54, "current along z": 0.14}}}, "Fermi_surface": {"r²SCAN": {"rho_lambda_1e-16_ohm_m2": {"along a": 53.5, "along c": 20.4, "mean": 34.7}, "mean_speed_1e5_m_s": 4.1, "ballistic_conductance_1e15_S_m2": {"(0001)": 0.308, "(10-10)": 0.163, "(11-20)": 0.164, "(10-11)": 0.245}}, "PBEsol": {"rho_lambda_1e-16_ohm_m2": {"along a": 49.1, "along c": 18.3, "mean": 31.5}, "mean_speed_1e5_m_s": 3.91, "ballistic_conductance_1e15_S_m2": {"(0001)": 0.342, "(10-10)": 0.179, "(11-20)": 0.18, "(10-11)": 0.271}}, "LAK": {"rho_lambda_1e-16_ohm_m2": {"along a": 62.8, "along c": 24.7, "mean": 41.4}, "mean_speed_1e5_m_s": 4.15, "ballistic_conductance_1e15_S_m2": {"(0001)": 0.256, "(10-10)": 0.137, "(11-20)": 0.138, "(10-11)": 0.205}}, "HSE06": {"rho_lambda_1e-16_ohm_m2": {"along a": 46.3, "along c": 16.4, "mean": 28.8}, "mean_speed_1e5_m_s": 5.01, "ballistic_conductance_1e15_S_m2": {"(0001)": 0.381, "(10-10)": 0.192, "(11-20)": 0.194, "(10-11)": 0.298}}, "r²SCAN with spin–orbit coupling": {"rho_lambda_1e-16_ohm_m2": {"along a": 54.7, "along c": 24.6, "mean": 38.9}, "mean_speed_1e5_m_s": 3.88, "ballistic_conductance_1e15_S_m2": {"(0001)": 0.259, "(10-10)": 0.151, "(11-20)": 0.152, "(10-11)": 0.215}}}, "at_0_K": {"Hall_coefficient_1e-10_m3_C": {"r²SCAN": {"equal_mean_free_paths": {"field along a": -9.86, "field along c": 7.55, "mean": -4.06}, "equal_relaxation_times": {"field along a": 26.7, "field along c": 51.9, "mean": 35.1}}, "LAK": {"equal_mean_free_paths": {"field along a": -13.3, "field along c": 7.61, "mean": -6.33}, "equal_relaxation_times": {"field along a": 32.0, "field along c": 64.5, "mean": 42.8}}}, "largest_change_of_a_component_with_finer_meshes_and_sheets_in_r²SCAN": {"equal_mean_free_paths": {"1e-10_m3_C": 0.069, "percent_of_the_largest_component": 0.7}, "equal_relaxation_times": {"1e-10_m3_C": 0.042, "percent_of_the_largest_component": 0.1}}}, "copper_calculated_likewise": {"Hall_coefficient_at_295_K_1e-10_m3_C": {"with_the_phonons'_scattering": {"r²SCAN": -0.399, "PBEsol": -0.389, "RPBE": -0.477}, "equal_mean_free_paths": {"r²SCAN": -0.357, "PBEsol": -0.358, "LAK": -0.35, "HSE06": -0.375}, "equal_relaxation_times": {"r²SCAN": -0.452, "PBEsol": -0.453, "LAK": -0.444, "HSE06": -0.472}}, "transverse_magnetoresistance_at_100_T_nm_percent": {"r²SCAN": 0.027, "PBEsol": 0.027, "LAK": 0.027, "HSE06": 0.028}}, "structure_in_r²SCAN": {"conventional_cell": {"lengths_A": [5.2318, 5.2318, 4.2454], "angles_deg": [90.0, 90.0, 120.0]}, "primitive_vectors_A": [[5.2318, 0.0, 0.0], [-2.6159, 4.5309, 0.0], [0.0, 0.0, 4.2454]], "fractional_sites": [["Hf", 0.3333, 0.6667, 0.25], ["Hf", 0.6667, 0.3333, 0.75], ["Ni", 0.8437, 0.6875, 0.25], ["Ni", 0.3125, 0.1563, 0.25], ["Ni", 0.8437, 0.1563, 0.25], ["Ni", 0.1563, 0.3125, 0.75], ["Ni", 0.6875, 0.8437, 0.75], ["Ni", 0.1563, 0.8437, 0.75]]}, "notes_on_the_results": {"doubts": ["The mean Hall coefficient's sign depends on the scattering: r²SCAN's for equal paths is the opposite of that for equal times and the phonons' own scattering in r²SCAN, and so may be wrong.", "In r²SCAN its bands' parts of the mean Hall coefficient for equal paths nearly cancel, so unequal scattering could change even its sign.", "In r²SCAN its ρλ differs 2.6-fold between directions, so a polycrystal's Hall coefficient can lie far from this mean."]}, "run_times": ["r²SCAN relaxation of the crystal, with a search for lower electronic states, in our DFT code (8 atoms): 48 s on 32 vCPUs (AMD EPYC).", "r²SCAN Fermi sheets at 295 K, with their orbits in a magnetic field, in our DFT code (8 atoms): 70 s on 16 vCPUs (AMD EPYC).", "r²SCAN Fermi sheets at 0 K, with their orbits in a magnetic field, in our DFT code, 2 runs (8 atoms): 16 to 39 s each on 16 vCPUs (AMD EPYC).", "PBEsol Fermi sheets at 295 K, with their orbits in a magnetic field, in our DFT code (8 atoms): 37 s on 16 vCPUs (AMD EPYC).", "LAK Fermi sheets at 295 K, with their orbits in a magnetic field, in our DFT code (8 atoms): 76 s on 16 vCPUs (Intel Xeon).", "LAK Fermi sheets at 0 K, with their orbits in a magnetic field, in our DFT code (8 atoms): 25 s on 16 vCPUs (AMD EPYC 9755).", "HSE06 Fermi sheets at 295 K, with their orbits in a magnetic field, in our DFT code (8 atoms): 211 s on 16 vCPUs (Intel Xeon).", "r²SCAN with spin–orbit coupling Fermi sheets at 295 K, with their orbits in a magnetic field, in our DFT code (8 atoms): 199 s on 16 vCPUs (Intel Xeon).", "r²SCAN phonons and their Hall coefficient, in our DFT code (8 atoms): 3,829 s on 32 vCPUs (AMD EPYC 9755)."]}